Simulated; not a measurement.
{"title": "Diffusion of Ca through ZrB₂, by Zr vacancies", "series": ["Ca in conducting borides, oxides and phosphides, on a metal's site", "Guests in ZrB₂, on the Zr site"], "method": "Plane-wave PAW DFT in our DFT code, in a neutral periodic cell of the ideal crystal, of fixed size, at 0 K, with no zero-point energy or spin–orbit coupling. The learned potential PET-OMat-S 1.0 proposed starting structures, and gives none of the values. r²SCAN relaxed them with quicker settings: a 2×2×2 k-mesh, a smearing of 0.2 eV, coarser grids, larger cores for a host's late metals, and plane waves that fade out around 390 eV. r²SCAN's energies are single points at those structures, on a 5×5×5 mesh (interpolated from a coarser one) with that cutoff at 390 eV and a search for lower electronic and magnetic states, and are extrapolated from a smearing of 0.1 eV to none. PBEsol, RPBE and optB86b-vdW gave single points on the coarse mesh, with spin only where r²SCAN has moments and with those structures stretched to each one's own lattice, and take r²SCAN's correction for the mesh.", "search": "The potential found 6 forms and tried 38 paths between them. r²SCAN then made 7 relaxations, screened the saddles that could matter by single points, and made 4 climbing-image elastic bands, from bent starts. No saddle's vibrations were calculated. The search allows one vacancy, within 5.8 Å of the guest, and at most one host atom on a wrong site, so it leaves out clusters of vacancies. This is diffusion through the perfect lattice, while in a real film grain boundaries are often much faster.", "definitions": "The migration barrier is the highest saddle of the lowest path found on which the guest can travel without end, over the defect's lowest form. The pair has to travel as a whole, so the vacancy must also get round the guest, or leave it and come back. A binding energy is positive where the two attract. The activation energies are the highest saddle over the lone guest on its site, with and without the cost of making the vacancy, and hold at low temperature while few guests are paired. But where a vacancy costs less than the binding energy, most guests on these sites are paired in equilibrium, so the one with equilibrium vacancies counts from the pair, and equals the migration barrier. Clusters aren't allowed for. A guest that prefers another sort of site has to pay that difference too. A removed host atom goes to a reservoir at either of two limits. Each is where the host meets that pure element (hexagonal close-packed Zr; α-rhombohedral B) or, if that comes first, where the other element's vacancies cost nothing. Each method has its own limits, which are named as in r²SCAN. These are outer bounds, which ignore antisites, the host's other compounds and any that the guest would form. A relaxation volume is by how much the defect would swell the crystal at a fixed shape (which the bulk modulus also assumes), and directions are on the conventional cell's three axes.", "known_errors": "Against measurements, the main method's activation energies with equilibrium vacancies, taken at a pure element's chemical potential or midway between the two and not at these records' narrower limits, were 51% off on average (2.25 eV, and at worst 101% too high, for Mo in MoSi₂) for 10 cases in TiC, ZrC, NbC, NiAl, MoSi₂, TiSi₂, CoSi₂ and TiN, and 9 were too high. That misses our mark for the values. The other functionals erred alike. The cell's size and the search's limits explain a part. The rest, which wasn't tested, is probably that real samples are off stoichiometry, and diffuse by clusters of defects or along boundaries. So diffusion in a real film may be many decades faster. The barrier wasn't checked apart from the other terms. In tests, a final mesh 1.6 times as dense moved 9 barriers by 0.01 eV on average (0.4% of their size, and 0.03 eV at most), and 21 vacancies' formation energies by 0.03 eV on average (1.4% of their size, and 0.13 eV at most). Cells of twice the size moved 14 barriers by 0.09 eV on average (3.0% of their size, and 0.39 eV at most), and 12 vacancies' formation energies by 0.07 eV on average (2.3% of their size, and 0.29 eV at most). VASP in our DFT code's place moved 7 barriers by 0.01 eV on average (0.3% of their size, and 0.02 eV at most), and 4 vacancies' formation energies by 0.01 eV on average (0.3% of their size, and 0.02 eV at most). The search can miss a lower path or form. Of 53 routes that a test searched again, twice as hard and with other potentials, 4 ended with a saddle or a resting form over 0.1 eV lower, and 2 with one that much higher, by up to 23% of the barrier. Binding energies are less sure in proportion. The denser mesh moved 7 of them by 0.03 eV on average (9% of their size, and 0.06 eV at most), and the larger cells moved 10 by 0.04 eV (10%, and 0.14 eV at most).", "doubts": ["Some of these results are doubtful; see the notes after them."], "host": {"name": "ZrB₂", "structure": "AlB₂ type", "space_group": "P6/mmm (191)", "r²SCAN lattice constants, Å": [3.168, 3.168, 3.551], "r²SCAN bulk modulus, GPa": 243, "supercell": "192 sites, at least 12.67 Å from their images", "formation energy, eV per atom": {"r²SCAN": -1.07, "PBEsol": -1.08, "RPBE": -1.0, "optB86b-vdW": -1.05}, "r²SCAN mean Bader charges, e": {"Zr": 1.65, "B": -0.83}, "r²SCAN chemical potentials, in eV from the pure elements'": {"Zr-rich": {"Zr": 0.0, "B": -1.6}, "B-rich": {"Zr": -3.2, "B": 0.0}}}, "values": {"migration barrier, eV": {"r²SCAN": 5.64, "PBEsol": 5.75, "RPBE": 5.52, "optB86b-vdW": 5.62}, "vacancy's formation energy, eV": {"against pure Zr": {"r²SCAN": 5.22, "PBEsol": 5.71, "RPBE": 5.01, "optB86b-vdW": 5.39}, "Zr-rich": {"r²SCAN": 5.22, "PBEsol": 5.71, "RPBE": 5.01, "optB86b-vdW": 5.39}, "B-rich": {"r²SCAN": 2.02, "PBEsol": 2.47, "RPBE": 2.02, "optB86b-vdW": 2.24}}, "activation energy with equilibrium vacancies, eV": {"Zr-rich": {"r²SCAN": 11.22, "PBEsol": 11.81, "RPBE": 10.84, "optB86b-vdW": 11.33}, "B-rich": {"r²SCAN": 8.02, "PBEsol": 8.56, "RPBE": 7.85, "optB86b-vdW": 8.17}}, "binding energy of the lowest pair, eV": {"r²SCAN": -0.36, "PBEsol": -0.35, "RPBE": -0.31, "optB86b-vdW": -0.32}, "activation energy at a fixed concentration of vacancies, eV": {"r²SCAN": 6.0, "PBEsol": 6.1, "RPBE": 5.83, "optB86b-vdW": 5.94}, "r²SCAN binding energy of a pair 5.49 Å apart, eV": -0.36, "the path's highest hop that moves the guest": {"in which": "the guest moves 3.01 Å", "its top over the lowest pair, eV": {"r²SCAN": 3.51, "PBEsol": 3.55, "RPBE": 3.37, "optB86b-vdW": 3.51}}, "directions": "That barrier is for travel within the (0 0 1) plane or any equivalent. A vacancy that goes further than 5.8 Å from the guest wasn't tried, and might open more directions at that barrier.", "migration barrier in all three dimensions (an upper bound), eV": {"r²SCAN": 8.23, "PBEsol": 8.43, "RPBE": 7.87, "optB86b-vdW": 8.24}, "agreement": "r²SCAN, PBEsol, RPBE and optB86b-vdW put the migration barrier from 5.52 to 5.75 eV, a spread of 4% of r²SCAN's value."}, "rates": {"about": "Each is log₁₀ of a rate in s⁻¹, as ν exp(−E/kT) with that functional's energy. ν is 5.5 THz, the frequency in a sine-shaped well of the limiting hop's r²SCAN height, length and mass. That leaves out the entropy and the number of equivalent hops, which can add two or more decades, and an error of 0.1 eV is 0.75 decades at 400 °C.", "one pair's passages over the highest saddle": {"100 °C": {"r²SCAN": -63.5, "PBEsol": -64.9, "RPBE": -61.8, "optB86b-vdW": -63.1}, "400 °C": {"r²SCAN": -29.5, "PBEsol": -30.3, "RPBE": -28.6, "optB86b-vdW": -29.3}, "800 °C": {"r²SCAN": -13.8, "PBEsol": -14.3, "RPBE": -13.2, "optB86b-vdW": -13.6}}}, "the lowest form, in r²SCAN": {"form": "The guest is on a site of Zr, 0.01 Å from its centre. Empty site: Zr (5.5 Å from the guest).", "guest's nearest atoms' distances, Å": {"B": [2.57, 2.57, 2.57, 2.57, 2.57, 2.57, 2.57, 2.57, 2.57, 2.57, 2.58, 2.58], "Zr": [3.16, 3.17, 3.18, 3.18, 3.18, 3.18]}, "guest's Bader charge, e": 1.2, "guest's Bader volume, Å³": 10.1, "guest's moment, μB": 0.0, "relaxation volume, Å³": 0.3, "atoms around the guest (x y z from it, Å)": "B -1.59 -0.92 1.79; B 1.59 -0.92 1.80; B -1.59 -0.92 -1.79; B 1.59 -0.92 -1.80; B 1.59 0.93 1.79; B -1.59 0.93 1.79; B 1.59 0.93 -1.80; B -1.59 0.93 -1.79; B 0.00 1.85 1.79; B 0.00 1.85 -1.79; B 0.00 -1.85 1.80; B 0.00 -1.85 -1.81; Zr 3.16 0.01 0.00; Zr -3.17 0.01 0.00; Zr -1.59 2.75 0.00; Zr 1.57 -2.77 0.00; Zr 1.59 2.76 0.00; Zr -1.57 -2.77 0.00"}, "the highest saddle, in r²SCAN": {"on a hop in which": "an atom of Zr moves 3.11 Å", "that atom's nearest atoms' distances, Å": {"B": [2.22, 2.22, 2.3, 2.3, 2.86, 2.86, 2.86, 2.86], "Ca": [2.64]}, "guest's nearest atoms' distances, Å": {"B": [2.53, 2.53, 2.54, 2.54, 2.54, 2.54, 2.61, 2.61, 2.61, 2.61, 2.83, 2.83], "Zr": [2.64, 3.09, 3.09, 3.13, 3.13]}, "guest's Bader charge, e": 1.14, "guest's Bader volume, Å³": 10.1, "guest's moment, μB": 0.0, "relaxation volume, Å³": 5.0, "atoms around the guest (x y z from it, Å)": "B -1.52 0.88 1.82; B -1.52 0.88 -1.82; B -1.50 -0.96 1.81; B 0.08 1.78 1.81; B -1.50 -0.96 -1.81; B 0.08 1.78 -1.81; B 1.69 0.83 1.80; B 0.13 -1.88 1.80; B 1.69 0.83 -1.80; B 0.13 -1.88 -1.80; Zr 2.28 -1.32 0.00; B 1.64 -0.95 2.09; B 1.64 -0.95 -2.10; Zr -3.09 -0.05 0.00; Zr -1.50 2.70 0.00; Zr 1.69 2.63 0.00; Zr -1.43 -2.78 0.00"}, "path": {"about": "Energies here are r²SCAN's with the quicker settings, over form A, which is the lowest with the final ones. These hops can be repeated without end, and each round advances the guest by 1.58 Å along [1 0 0] on average.", "forms": {"A": {"energy, eV": 0.0, "form": "The guest is on a site of Zr, 0.01 Å from its centre. Empty site: Zr (5.5 Å from the guest)."}, "B": {"energy, eV": 0.1, "form": "The guest is on a site of Zr, 0.08 Å from its centre. Empty site: Zr (3.1 Å from the guest)."}}, "hops": [{"from": "B", "to": "B", "in which": "an atom of Zr moves 3.11 Å", "top, eV": 5.63}, {"from": "B", "to": "B", "in which": "the guest moves 3.01 Å", "top, eV": 3.52}]}, "notes_on_the_results": {"doubts": ["In r²SCAN the guest and a vacancy on the Zr sites still repel by 0.36 eV when 5.49 Å apart. If that comes from the cell's size, that site's solution, binding and activation energies are off by up to as much."]}, "run_times": ["r²SCAN relaxation of the perfect supercell, in our DFT code (192 atoms): 78 s on 16 vCPUs (AMD EPYC).", "r²SCAN single points at the full cutoff, on the fine mesh with a search for lower electronic states, and on the coarse mesh, in our DFT code, 2 runs (191 to 192 atoms): 706 to 953 s each on 16 vCPUs (AMD EPYC, Intel Xeon).", "single points in PBEsol, RPBE, optB86b-vdW, in our DFT code, 2 runs (191 to 192 atoms): 275 to 293 s each on 8 vCPUs (AMD EPYC, Intel Xeon).", "relaxations of a reference crystal or molecule in each functional, in our DFT code, 8 runs (2 to 36 atoms): 6 to 49 s each on 8 vCPUs (AMD EPYC, Intel Xeon 6975P-C).", "a search for forms and paths with the learned potential PET-OMat-S 1.0, which only proposes structures (191 atoms): 1,411 s on 8 vCPUs (AMD EPYC).", "a stretch of the search for the lowest path, which is many r²SCAN relaxations and elastic bands, in our DFT code (191 atoms): 105 s on one H100.", "r²SCAN single points at the full cutoff, on the fine mesh with a search for lower electronic states, and on the coarse mesh, in our DFT code, 6 runs (191 to 192 atoms): 29 to 36 s each on one H100.", "single points in PBEsol, RPBE, optB86b-vdW, in our DFT code, 2 runs (191 to 192 atoms): 15 to 33 s each on one H100.", "a search for single sites' forms with the learned potential PET-OMat-S 1.0, which only proposes structures, 2 runs (191 to 192 atoms): 89 to 496 s each on 4 vCPUs (Intel Xeon).", "r²SCAN relaxations of one site, in our DFT code, 2 runs (191 to 192 atoms): 77 to 92 s each on 8 vCPUs (AMD EPYC, AMD EPYC 9755)."]}